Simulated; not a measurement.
{"formula": "K3NaU3S8", "space_group": "R-3m", "property": "effective masses", "method": {"name": "r²SCAN+rVV10 without spin–orbit coupling or phonons, as the bare bands' conductivity masses, averaged over each edge's carriers at 300 K", "program": "The DFT code and BoltzTraP2 26.3.1"}, "notes": ["A carrier's mass is the harmonic mean over directions.", "The distance to the next band is the least at one k-point, among the states within 0.1 eV of the edge.", "A density-of-states mass is that of one band with both spins which would hold as many carriers.", "Spin–orbit coupling splits a degenerate valence top, and can make the holes' density-of-states mass lighter.", "The moments are held in their order, which a real crystal may have lost at 300 K. Another order, even of nearly the same energy, can halve or double a heavy mass.", "Values are capped at 50 mₑ. A heavier mass is only rough, and the interpolation's noise can make it far too light.", "In reality an actinide's 5f bands are much changed by spin–orbit coupling and by correlation, which are left out, so the figures for any edge that is made of them are only a rough guide.", "Coordinates of k are in the reciprocal axes of the conventional cell.", "The remaining notes are on the crystal's structure and ground state.", "A partly filled 5f shell has several states in r²SCAN, and a calculation can end in one that is up to 0.1 eV per atom above the lowest, with another gap and another ranking of the magnetic orders.", "The ground state's moments on uranium are the spins alone, without the orbital moments that spin–orbit coupling brings. The real moments on uranium, and their order, may be quite different, or they may vanish.", "r²SCAN puts the filled 5f levels of uranium too high and the empty ones too low, so the real gap may be much wider than r²SCAN's.", "r²SCAN+rVV10 can choose the wrong magnetic order, or give one to a crystal that really has none."], "caution": "Some of these results are doubtful; see the notes after them.", "values": {"electron_mass_mₑ": 4.5, "electron_masses_by_direction_mₑ": {"in the ab plane": 3.0, "along c": "over 50"}, "electron_density_of_states_mass_mₑ": 6.8, "effective_density_of_conduction_states_at_300_K_per_cm3": 4.4e+20, "conduction_bottom_at": "near k = (0.32, 0.32, 0)", "distance_to_the_next_conduction_band_of_its_spin_eV": 0.0, "distance_to_the_conduction_bottom_of_the_other_spin_eV": 0.92, "hole_mass_mₑ": 7.9, "hole_masses_by_direction_mₑ": {"in the ab plane": 5.3, "along c": "over 50"}, "hole_density_of_states_mass_mₑ": 8.6, "effective_density_of_valence_states_at_300_K_per_cm3": 6.3e+20, "valence_top_at": "Γ", "distance_to_the_next_valence_band_of_its_spin_eV": 0.0, "distance_to_the_valence_top_of_the_other_spin_eV": 1.41}, "structure": {"cell": {"a": 8.104, "c": 21.638}, "sites": [["K", "9d", 0.5, 0, 0.5], ["Na", "3a", 0, 0, 0], ["U", "9e", 0.5, 0, 0], ["S", "6c", 0, 0, 0.2642], ["S", "18h", 0.1562, 0.8438, 0.6001]], "relaxed_in": "r²SCAN+rVV10", "starting_structure": "a calculated one from the Alexandria database"}, "ground_state": {"method": "r²SCAN+rVV10", "program": "dft", "energy_above_hull_meV_per_atom": 39, "magnetic_order": "ferromagnetic", "kind_of_order_is_decided_in_this_method": false}, "notes_on_the_results": {"notes": ["Electrons, whose edge lies at a point near k = (0.32, 0.32, 0): 3.01 mₑ in the ab plane and 360 along c, with a harmonic mean of 4.50. Their density-of-states mass, that of one band with both spins which would hold as many carriers as all their valleys do, is 6.75 mₑ. At the edge's own wavevector, the next band of its spin lies 0.15 eV higher. Among the states within 0.1 eV of the edge, that vertical distance falls to zero. The other spin's edge lies about 0.92 eV higher.", "Holes, whose edge lies at Γ: 5.34 mₑ in the ab plane and 190 along c, with a harmonic mean of 7.90. Their density-of-states mass, that of one band with both spins which would hold as many carriers as all their valleys do, is 8.57 mₑ. Two bands of one spin meet at the edge, to within 5 meV. The other spin's edge lies about 1.41 eV lower.", "HSE06 puts the conduction bottom at zone-boundary point k = (0.5, 0, 0.5), so the electrons' masses may differ from these.", "The gap of these bands, 0.53 eV, is well under HSE06's, 2.34, so their edges may be other states than the real ones, or have other shapes.", "The remaining notes are on the crystal's structure and ground state.", "The magnetic order is undecided, since the lowest states are too close to rank with confidence."], "on_the_method": {"known_error": "We have no test on magnets or on bands as narrow as its electrons' and holes', whose masses depend strongly on the functional, and whose real carriers often hop as small polarons."}}, "run_times": {"this_property": ["r²SCAN+rVV10 single point with band energies, 6 runs (15 atoms, 100 k-points, spin-polarised): from 17 s (bands at 19 k-points) to 68 s (bands at 320 k-points) on 16 vCPUs (Intel Xeon), summing to 4.7 min.", "BoltzTraP2, band interpolation and Boltzmann transport (15 atoms, 11 bands, 378 irreducible k-points): 4 s on 4 vCPUs (AMD EPYC).", "Together these used 75 vCPU-minutes."]}}